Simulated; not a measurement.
{"formula": "PrNi2In", "space_group": "Pmma", "property": "Bader charges", "method": {"name": "r²SCAN, with Bader's analysis of the density", "program": "our DFT code", "known_error": "In our tests on ten compounds of lanthanides with 4f in the core, our DFT code's charge on the lanthanide was 0.03 to 0.08 e higher than VASP's, and no other element's differed by more."}, "notes": ["Sites are numbered by element in the order of the structure's list, and are given only where an element's atoms differ by 0.05 e or more.", "A Bader charge is not an oxidation state: in a salt it's usually smaller, and in an alloy it also counts how the atoms share the space.", "Our own script averages the atoms' charges, and gives any maximum of the density on a bond between two like atoms of a non-metal or metalloid to those atoms.", "Electrons between the atoms, as in an electride, count as an atom's unless the density has a maximum there.", "The remaining notes are on the crystal's structure and ground state.", "Pr is calculated as trivalent, with its 4f electrons held in the core, so their moment and levels are left out. Its PAW file is pslibrary's, regenerated with an added f projector that was set by agreement with VASP."], "values": {"mean_charges_e": {"Pr": 1.36, "Ni": -0.48, "In": -0.41}, "charges_of_unlike_sites_e": {"Ni1": -0.43, "Ni2": -0.52}, "mean_basin_volumes_Å3": {"Pr": 21.1, "Ni": 14.4, "In": 25.7}}, "structure": {"cell": {"a": 5.208, "b": 4.062, "c": 7.152}, "sites": [["Pr", "2e", 0.25, 0, 0.2763], ["Ni", "2b", 0, 0.5, 0], ["Ni", "2e", 0.25, 0, 0.8964], ["In", "2f", 0.25, 0.5, 0.6637]], "relaxed_in": "r²SCAN", "starting_structure": "a calculated one from the Materials Project"}, "ground_state": {"method": "r²SCAN", "program": "our DFT code", "energy_above_hull_meV_per_atom": 0, "magnetic_order_without_4f_moments": "none"}, "run_times": {"this_property": ["Our DFT code, r²SCAN single point with Bader charges (8 atoms, 560 k-points): 51 s on 4 vCPUs (AMD EPYC)."]}}